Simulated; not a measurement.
{"formula": "Ag2S2O7", "space_group": "P-1", "property": "lattice thermal conductivity", "of": {"temperature_K": 600}, "method": {"name": "the phonons' Boltzmann equation with three-phonon, four-phonon and isotope scattering, and wave-like tunnelling between branches, on forces from r²SCAN", "program": "The DFT code, phono3py 4.13 and FourPhonon 1.3, with our own scripts for the force constants", "known_error": "In our tests near 300 K, some in PBEsol, crystals that were too anharmonic for this method or had imaginary modes came out at 0.3 to 4 times the measured value."}, "notes": ["The crystal is taken as perfectly ordered, and any mixing of its elements on one kind of site, as in a solid solution, would usually lower the conductivity, and greatly if their masses differ widely.", "An element's sites are numbered in the order in which the structure lists them.", "Wavevectors q are in the reciprocal axes of the conventional cell.", "The remaining notes are on the crystal's structure and ground state.", "r²SCAN puts Cu's and Ag's filled d levels too high, so such a compound's gap is typically 0.8 to 1.5 eV too narrow, and can close."], "caution": "Some of these results are doubtful; see the notes after them.", "values": {"conductivity_W_per_m_K": null}, "structure": {"cell": {"a": 6.783, "b": 6.818, "c": 6.924, "alpha": 87.13, "beta": 63.37, "gamma": 85.08}, "sites": [["Ag", "2i", 0.2022, 0.3806, 0.2889], ["Ag", "2i", 0.205, 0.8697, 0.9328], ["S", "2i", 0.2895, 0.3759, 0.777], ["S", "2i", 0.3012, 0.8766, 0.3793], ["O", "2i", 0.1431, 0.9025, 0.6031], ["O", "2i", 0.1612, 0.4405, 0.663], ["O", "2i", 0.1804, 0.2393, 0.9578], ["O", "2i", 0.2374, 0.7498, 0.2573], ["O", "2i", 0.3836, 0.5313, 0.8376], ["O", "2i", 0.3941, 0.0557, 0.2632], ["O", "2i", 0.4931, 0.2481, 0.5909]], "relaxed_in": "r²SCAN", "starting_structure": "a calculated one from the Materials Project"}, "ground_state": {"method": "r²SCAN", "program": "dft", "energy_above_hull_meV_per_atom": 0, "magnetic_order": "none"}, "notes_on_the_results": {"notes": ["The conductivity isn't settled, since at 600 K the calculated widths of its phonons are on average 48.5% of their frequencies, counting none as over 100%, and we trust this perturbation theory only up to 8%. Without four-phonon scattering, whose calculated rates are unsure once they are so high, the mean width would be 15.3%. The fitted force constants give no imaginary phonon.", "The solution itself came to 1.07 W/(m K), as a mean over directions. That and the figures below may be far off, and count as no values. In our tests, crystals that were too anharmonic mostly came out at 0.4 to 0.9 times their measured conductivities, but CuI at 4 times. The force constants were fitted to the forces in 142 randomly displaced supercells, with Born charges found by perturbation theory with r²SCAN.", "By direction, the solution came to 0.98 W/(m K) along a, 1.14 along b and 1.11 along c, and its principal values are 0.87, 1.11 and 1.22. The lowest lies 29° from the normal to b and c.", "The heat capacity is 2.78 MJ/(m³ K). In displacements as large as classical thermal motion's, the cubic forces are 20% of the harmonic ones. The strongest bonds set that figure, which says little of a loosely held atom. Over all the modes, most of which carry little heat, the phonons' widths are on average 48.5% of their frequencies, and would be 15.3% without four-phonon scattering. Four-phonon collisions make 53% of the scattering of those that carry the heat.", "Half of the heat is carried by phonons below 319 cm⁻¹, and nine tenths below 738, in a spectrum that reaches 1312 and whose widest gap runs from 795 to 1013. Half is carried by free paths of over 0.44 nm, in modes that hold 2.0% of the heat capacity. Half is carried by phonons that are faster than 1.4 km/s, and half by those that live longer than 0.33 ps. These medians follow whichever modes still carry the heat, so more scattering can raise them.", "By frequency, in steps of 100 cm⁻¹ from zero, the shares of the heat are 43, 6, 0, 2, 1, 34, 1 and 9%, with 3% above 800. By branch, counted from the lowest at each wavevector, the first 6 carry 18, 9, 5, 1, 1 and 1%, and the other 60 together 65%.", "These are the 8 modes with the largest shares of the heat on this mesh of 343 wavevectors, each with its number of equivalent wavevectors, its frequency, speed and lifetime, and their joint share: branch 1 at q = (1/7, 0, 1/7), ×2, 11 cm⁻¹, 1.9 km/s, 2.8 ps, 2.4%; branch 1 at q = (1/7, 0, 0), ×2, 9 cm⁻¹, 1.6 km/s, 4.1 ps, 2.2%; branch 1 at q = (0, 0, 1/7), ×2, 10 cm⁻¹, 1.7 km/s, 2.6 ps, 1.7%; branch 45 at q = (0, 1/7, 0), ×2, 539 cm⁻¹, 5.4 km/s, 0.44 ps, 1.4%; branch 1 at q = (0, 1/7, 0), ×2, 8 cm⁻¹, 1.3 km/s, 3.1 ps, 1.2%; branch 3 at q = (0, 0, 1/7), ×2, 28 cm⁻¹, 3.6 km/s, 0.40 ps, 1.1%; branch 46 at q = (0, 1/7, 1/7), ×2, 552 cm⁻¹, 5.3 km/s, 0.33 ps, 1.1%; branch 2 at q = (0, 0, 1/7), ×2, 14 cm⁻¹, 1.7 km/s, 1.4 ps, 0.9%. The modes nearest Γ also stand for the longer waves that the mesh misses, so their shares, and those of the lowest frequencies, depend on the mesh. The four-phonon rates are sampled at random, so the lifetime and share of a mode that is scattered mostly that way can be far off.", "It would be 13% higher without four-phonon scattering, the same with one isotope of each element, and the same by relaxation times. Tunnelling between modes gives 93% of it, or 1.00 W/(m K), which is left out of the shares of the heat above. In grains of 100 nm, whose walls scatter every phonon, it is 1.07 W/(m K), or 100% as much. That includes 1.00 W/(m K) of tunnelling, which was calculated again with the walls' scattering added to the modes' widths. Of the heat in those grains, tunnelling aside, half is carried below 322 cm⁻¹ and nine tenths below 739, and the lowest three branches carry 31%. With tunnelling, the conductivity within such a grain is 0.98 W/(m K) along a, 1.14 along b and 1.11 along c. Tunnelling isn't calculated again for the mean values without four-phonon scattering and with one isotope of each element, but is held at 1.00 W/(m K).", "By the fitted force constants, the lowest optical mode at Γ is 34 cm⁻¹, with 80% of its kinetic energy on Ag (48% on Ag2 and 33% on Ag1) and 15% on O; and the lowest mode of the waves that double the cell, at q = (0, 1/2, 0), is 19 cm⁻¹, with 58% of its kinetic energy on Ag (57% on Ag2) and 34% on O (14% on O1). Under 40 cm⁻¹ the fit can be off by tens of cm⁻¹, and can hide a weak instability. A mode can be low because its atoms are heavy, so these shares needn't show which atom is held most loosely.", "At 600 K its phonons are strongly damped. Heat then also shifts their frequencies, which is left out, and can change the value by a third or more. The widths and the four-phonon share may be too high, and the conductivity too low, since the crystal has stiff bonds, with phonons up to 1312 cm⁻¹, and where such bonds swing, as in a molecular ion, this method can overstate four-phonon scattering.", "A separate calculation of its harmonic spectrum, by frozen waves, found no imaginary mode at its own wavevectors."]}, "run_times": {"this_property": ["Drawing of randomly displaced supercells: 4 s on 4 vCPUs (AMD EPYC).", "r²SCAN single point, 120 runs: from 8 s (110 atoms, 2 k-points) to 37 s (110 atoms, 2×2×2 k-mesh) on 16 vCPUs (AMD EPYC), summing to 30 min.", "r²SCAN single point, 26 runs: from 14 s (66 atoms, 2 k-points) to 23 s (66 atoms, 4 k-points) on 4 vCPUs (AMD EPYC), summing to 8.6 min.", "r²SCAN DFPT permittivity and Born charges with their ground state (22 atoms, 36 k-points, further k-points of its own for the field's response): 34 s on 16 vCPUs (AMD EPYC).", "phono3py and FourPhonon, phonon Boltzmann transport with three-phonon scattering and randomly sampled four-phonon processes, after a fit of force constants to given forces (22 atoms, 343 three-phonon q-points): 23 min on 16 vCPUs (Intel Xeon).", "Together these used 15 vCPU-hours."]}}